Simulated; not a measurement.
{"formula": "Yb2Ni12P7", "space_group": "P-6", "property": "relaxed structure and ground state", "method": {"name": "HSEsol", "program": "dft", "in_general": "The crystal is relaxed with density functional theory in a plane-wave PAW code, using HSEsol, a hybrid of PBEsol with a quarter of exact exchange at short range, with spin. DFT starts from a learned potential's guess (PET-MAD or PET-OMat) where that lies near the starting structure, and from the starting structure too where the guess goes far. A few collinear magnetic orders are tried wherever a moment survives, and the relaxation keeps the starting symmetry unless such an order lowers it. All this is at 0 K, for perfectly ordered crystals, without zero-point energy, spin–orbit coupling, a Hubbard U or long-range dispersion forces. Here r²SCAN relaxes each crystal first and searches its magnetic orders. HSEsol then relaxes it again on a coarser k-mesh, and its energy is corrected to the usual mesh by the change that r²SCAN shows between the two. In HSE06, where we tested it, that leaves an error of about 2 meV per atom in an insulator, and up to 20 in a metal. Where both functionals give a crystal no moments and a gap of over 0.15 eV, and r²SCAN shows that the coarser mesh displaces its structure, that is corrected in the same way.", "caveats": ["Elemental Ni's magnetic order and energy are in doubt, since its d orbitals have several states. In our tests in HSE06, a ferromagnet of lower symmetry lay 0.05 eV per atom below the cubic one that was compared.", "HSEsol keeps HSE06's screening length, which HSE06's authors chose partly by its agreement with 13 solids' measured band gaps."]}, "notes": ["Yb's 4f electrons are in the valence. Functionals often place such levels poorly, and we haven't tested HSEsol on them.", "HSEsol began from r²SCAN's result, and ran on a coarser k-mesh. Its energy is corrected to the usual mesh by the change that r²SCAN shows between the two, which in a metal leaves it uncertain by 5 to 20 meV per atom.", "Elemental Ni's magnetic order and energy are in doubt, since its d orbitals have several states. In our tests in HSE06, a ferromagnet of lower symmetry lay 0.05 eV per atom below the cubic one that was compared."], "values": {"volume_Å3_per_atom": 11.73, "density_g_per_cm3": 8.54, "formation_energy_eV_per_atom": -0.804, "band_gap_eV": 0.0, "magnetic_order": "ferromagnetic", "net_spin_moment_μB_per_formula_unit": 2.04, "largest_atomic_spin_moment_μB": 0.26}, "structure": {"cell": {"a": 8.908, "c": 3.584}, "sites": [["Yb", "1a", 0, 0, 0], ["Yb", "1d", "1/3", "2/3", 0.5], ["Ni", "3j", 0.1006, 0.3901, 0], ["Ni", "3j", 0.3939, 0.2129, 0], ["Ni", "3k", 0.0464, 0.7625, 0.5], ["Ni", "3k", 0.5435, 0.1173, 0.5], ["P", "1e", "2/3", "1/3", 0], ["P", "3j", 0.0738, 0.6253, 0], ["P", "3k", 0.261, 0.0378, 0.5]], "relaxed_in": "HSEsol", "starting_structure": "a calculated one from the Materials Project", "before_relaxation": {"space_group": "P-6", "cell": {"a": 9.016, "c": 3.658}, "sites": [["Yb", "1a", 0, 0, 0], ["Yb", "1d", "1/3", "2/3", 0.5], ["Ni", "3j", 0.1019, 0.394, 0], ["Ni", "3j", 0.3903, 0.2104, 0], ["Ni", "3k", 0.0469, 0.764, 0.5], ["Ni", "3k", 0.5464, 0.1195, 0.5], ["P", "1e", "2/3", "1/3", 0], ["P", "3j", 0.0746, 0.6274, 0], ["P", "3k", 0.2617, 0.0375, 0.5]]}}, "notes_on_the_results": {"notes": ["Relaxed Yb₂Ni₁₂P₇: space group P-6, 21 atoms in the primitive cell, 11.73 Å³ per atom, 8.54 g/cm³", "Neighbours: Yb1 has 6 P at 2.82 Å, 12 Ni (6 at 2.96, 3 at 3.04 and 3 at 3.12 Å) and 2 Yb at 3.58 Å [YbP₆ trigonal prism; 3 more P at 3.71 Å]. Yb2 has 6 P at 2.80 Å, 9 Ni (6 at 2.91 and 3 at 3.07 Å) and 2 Yb at 3.58 Å [YbP₆ trigonal prism; 3 more P at 3.67 Å]. Ni1 and Ni3 have 4 P at 2.22 to 2.30 Å, 5 Ni at 2.46 to 2.78 Å and 3 Yb at 2.91 to 3.12 Å [NiP₄ tetrahedron, angles 105 to 114°]. Ni2 has 4 P (1 at 2.11, 1 at 2.19 and 2 at 2.28 Å), 7 Ni at 2.46 to 2.65 Å and 1 Yb at 3.04 Å [NiP₄ tetrahedron, angles 98 to 115°]. Ni4 has 5 P (1 at 2.25, 2 at 2.45 and 2 at 2.50 Å) and 9 Ni at 2.59 to 2.90 Å. P1 has 9 Ni (3 at 2.11 and 6 at 2.45 Å) [PNi₉ tricapped trigonal prism]. P2 has 7 Ni at 2.19 to 2.50 Å and 2 Yb at 2.80 Å. P3 has 7 Ni at 2.23 to 2.30 Å and 2 Yb at 2.82 Å.", "Formation energy: −0.804 eV per atom, from fcc Yb (space group Fm-3m), ferromagnetic fcc Ni (space group Fm-3m) and black P (space group Cmce; measured enthalpies usually start from red P or else from white P, which lies higher).", "Magnetism: ferromagnetic, with a net moment of 2.04 μB per formula unit (μ₀M = 0.097 T). The moments within atomic spheres, whose radii are about 0.4 of each atom's shortest bond and so grow with it, are Ni1 0.17, Ni2 0.15, Ni3 0.26, Ni4 0.06 μB. r²SCAN gives smaller moments or none. These came from a start with parallel high spins in HSEsol, which ended 4 meV per atom below its run from r²SCAN's state, before any atom moved. Opposed spins of that size weren't tried, so they may lie lower.", "r²SCAN had relaxed the crystal to 12.08 Å³ per atom.", "Band gap (HSEsol): none, so it is a metal."]}, "run_times": {"this_calculation": ["r²SCAN single point, 5 runs (21 atoms): from 1.7 min (160 k-points, light settings) to 8.0 min (63 k-points, spin-polarised) on 4 vCPUs (Intel Xeon), summing to 22 min.", "r²SCAN single point, 13 runs: from 62 s to 6.4 min (both of those: 21 atoms, 160 k-points, spin-polarised, light settings) on 16 vCPUs, summing to 47 min.", "r²SCAN single point (21 atoms, 160 k-points, spin-polarised, light settings): 7.2 min on 32 vCPUs (AMD EPYC).", "r²SCAN relaxation (21 atoms, 250 k-points, 7 steps): 2.8 min on 16 vCPUs (AMD EPYC).", "HSEsol single point (21 atoms, 63 k-points): 2.2 min on 16 vCPUs (AMD EPYC).", "HSEsol single point, 2 runs (21 atoms, 63 k-points, spin-polarised): 12 to 24 min each on 32 vCPUs (Intel Xeon).", "HSEsol relaxation (21 atoms, 63 k-points, spin-polarised, 6 steps): 22 min on 32 vCPUs (AMD EPYC).", "HSEsol relaxation (21 atoms, 63 k-points, 7 steps): 14 min on 16 vCPUs (AMD EPYC).", "Together these used 54 vCPU-hours."]}}